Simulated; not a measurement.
{"material": "amorphous B₆₇Al₁₈Si₁₅ oxide", "family": "silicate glasses and oxynitrides", "design": {"base": "B", "second": "Si", "second_percent": 15, "third": "Al", "third_percent": 18, "fourth": null, "fourth_percent": 0, "nitrogen": 0}, "nominal_atomic_percent": {"Al": 6.99, "B": 26.02, "O": 61.17, "Si": 5.83}, "method": "One cell of this glass, which learned potentials quenched from the melt and DFT then relaxed. One cell's values scatter about the glass's. Springs kept the hot anions from pairing. So fast a quench leaves more disorder than a real glass has, and the composition may really crystallise or unmix. VASP then calculated the cells in r²SCAN+rVV10 at one k-point, without spin. A cell counts as relaxed if no force is over 0.15 eV/Å. A learned potential proposes how the ions follow a strain or a field, and directions in which it slides are pinned. That can leave one cell's modulus a fifth too high. The moduli are Voigt's averages, an upper bound. Neighbours are counted within 1.32 times the cation's usual distance to its three nearest anions, and their means are over the cations. The mean bond length averages each kind of bond's median. The formation energy is from the elements' crystals and molecules, whose runs had their own cutoff and k-meshes, with no correction. The electrons' responses are plain r²SCAN's. The spectrum is of independent electrons on a finer mesh, with the empty bands raised by HSE06's shift. Tauc's line is fitted where α is 30,000 to 200,000 per cm, and no gap is given where it ends well below the cells' lowest transitions. The index is at 633 nm, from ε∞ in a finite field, with that spectrum's dispersion.", "check_against_measurements": {"summary": "Against measurements on dense films and bulk glasses of oxides and oxynitrides, this method's mean error, and its root-mean-square error in a change, were: density 1% low and 5% (45 cases); Young's modulus 18% low and 21% (29 cases); index 1% high and 3% (34 cases); dielectric constant κ 3% low and 37% (76 cases); Tauc gap 13% low and 23% (31 cases, and 1 with no value). Over amorphous materials of all sorts, they were 1% high and 2% for 50 bond lengths, and 1% high and 13% for 53 coordination numbers. No formation energy or thermal conductivity was compared.", "properties": {"density": {"bar": "met", "least_change_taken_as_resolved": "12%"}, "Young's modulus": {"bar": "missed, with an error in a change of 21% (23% among films), against a bar of 11% and 64% for predicting no change", "least_change_taken_as_resolved": "26%"}, "refractive index": {"bar": "missed, with an error in a change of 4.1% among films, against a bar of 3.5% and 19% for predicting no change", "least_change_taken_as_resolved": "7%"}, "dielectric constant κ": {"bar": "missed, with an error in a change of 37% (45% among films), against a bar of 15% and 90% for predicting no change", "least_change_taken_as_resolved": "57%"}, "Tauc gap": {"bar": "missed, with an error in a change of 23%, against a bar of 9% and 39% for predicting no change", "least_change_taken_as_resolved": "26%"}, "mean bond length": {"bar": "missed, with an error in a change of 2.7% among films, against a bar of 2% and 22% for predicting no change", "least_change_taken_as_resolved": "4%"}, "mean coordination number": {"bar": "missed, with an error in a change of 13% (15% among films), against a bar of 10% and 69% for predicting no change", "least_change_taken_as_resolved": "17%"}}}, "atoms_in_the_cell": {"Al": 7, "B": 27, "O": 63, "Si": 6}, "density_g_per_cm3": 2.27, "youngs_modulus_gpa": 61.369, "mean_coordination": 3.4, "mean_bond_length_angstrom": 1.51, "formation_energy_ev_per_atom": -2.707, "static_dielectric_constant": 4.581, "refractive_index": 1.536, "tauc_gap_ev": 7.312, "bulk_modulus_gpa": 40.644, "shear_modulus_gpa": 24.58, "electronic_dielectric_constant": 2.332, "hse06_gap_between_levels_at_gamma_ev": 6.614, "failures": [], "structure_from_the_learned_potential": {"cubic_cell_side_angstrom": 10.666, "positions_angstrom": {"Al": [[3.857, 9.354, 6.126], [7.412, 7.663, 3.388], [0.945, 9.045, 10.004], [4.76, 3.949, 7.052], [5.328, 1.42, 5.908], [1.686, 7.305, 7.459], [10.337, 8.154, 2.17]], "B": [[10.293, 9.132, 7.437], [9.59, 3.265, 7.023], [4.827, 8.971, 3.425], [6.915, 7.214, 6.164], [3.603, 5.173, 2.124], [0.991, 2.926, 5.904], [2.321, 6.153, 9.956], [8.339, 9.512, 1.279], [6.196, 10.499, 7.592], [4.338, 6.731, 6.633], [10.11, 0.515, 1.599], [3.599, 9.322, 10.432], [10.214, 0.007, 5.412], [4.574, 5.987, 0.298], [0.31, 5.723, 0.637], [9.047, 5.509, 2.278], [8.316, 1.285, 4.447], [6.786, 1.809, 10.302], [6.777, 3.059, 4.839], [3.351, 2.745, 1.484], [0.598, 6.932, 4.648], [8.521, 3.381, 3.292], [7.666, 1.886, 8.017], [1.045, 0.085, 3.379], [8.68, 7.327, 7.827], [0.998, 2.525, 1.672], [2.299, 0.627, 9.934]], "O": [[4.909, 8.888, 10.5], [9.989, 4.105, 7.986], [10.545, 1.781, 1.42], [6.494, 9.722, 8.627], [10.395, 4.865, 10.433], [0.609, 0.355, 4.63], [9.046, 8.604, 7.473], [1.389, 2.091, 6.876], [4.055, 2.266, 7.001], [8.027, 6.197, 2.713], [8.89, 0.24, 5.07], [3.409, 0.011, 10.509], [2.99, 5.153, 3.345], [5.529, 7.208, 6.175], [5.851, 5.595, 0.042], [7.967, 4.694, 9.595], [7.434, 9.039, 0.386], [0.127, 10.275, 2.425], [1.607, 6.07, 0.517], [5.772, 3.318, 5.682], [10.185, 6.187, 1.724], [8.445, 2.501, 7.098], [7.65, 7.572, 5.112], [1.668, 6.209, 8.781], [5.422, 10.235, 6.504], [7.0, 1.648, 4.793], [6.583, 1.188, 7.433], [0.546, 5.607, 4.197], [1.875, 3.471, 5.037], [4.184, 1.94, 2.161], [10.525, 8.425, 0.486], [5.719, 4.027, 8.457], [7.514, 6.819, 7.354], [2.877, 10.536, 6.971], [1.055, 0.114, 10.003], [4.195, 6.269, 1.604], [8.914, 2.072, 3.513], [4.732, 10.079, 2.577], [2.634, 1.625, 9.043], [5.798, 8.098, 3.152], [7.515, 3.895, 4.105], [10.294, 3.181, 5.85], [10.537, 10.186, 6.626], [2.145, 2.268, 0.985], [7.826, 1.828, 9.342], [3.401, 7.766, 6.953], [2.589, 8.464, 10.209], [6.354, 2.998, 0.108], [3.658, 4.051, 1.327], [0.989, 3.528, 2.604], [0.871, 7.163, 5.953], [3.685, 5.994, 9.941], [8.917, 0.085, 1.087], [4.278, 1.087, 4.6], [0.312, 7.927, 3.77], [9.488, 6.601, 8.643], [0.678, 8.653, 8.222], [8.598, 8.753, 2.429], [2.286, 0.342, 2.988], [3.973, 5.445, 6.715], [9.113, 4.133, 2.357], [6.204, 0.659, 0.024], [3.947, 8.913, 4.475]], "Si": [[3.879, 0.663, 3.122], [1.589, 4.468, 3.784], [9.442, 5.069, 9.161], [6.234, 9.762, 10.258], [6.423, 4.364, 9.847], [2.719, 1.388, 7.461]]}}, "structure_relaxed_by_dft": {"cubic_cell_side_angstrom": 10.662, "positions_angstrom": {"Al": [[3.849, 9.349, 6.126], [7.417, 7.655, 3.383], [0.928, 9.046, 10.007], [4.759, 3.939, 7.061], [5.324, 1.421, 5.904], [1.687, 7.319, 7.464], [10.338, 8.163, 2.182]], "B": [[10.282, 9.129, 7.438], [9.589, 3.261, 7.015], [4.827, 8.976, 3.424], [6.916, 7.204, 6.163], [3.612, 5.192, 2.113], [0.993, 2.913, 5.887], [2.334, 6.168, 9.949], [8.342, 9.498, 1.267], [6.183, 10.49, 7.59], [4.34, 6.727, 6.64], [10.113, 0.508, 1.585], [3.588, 9.323, 10.449], [10.201, 0.005, 5.405], [4.598, 6.018, 0.29], [0.322, 5.722, 0.641], [9.041, 5.501, 2.268], [8.296, 1.27, 4.437], [6.777, 1.805, 10.31], [6.775, 3.063, 4.845], [3.349, 2.764, 1.456], [0.602, 6.935, 4.658], [8.519, 3.374, 3.285], [7.656, 1.886, 8.018], [1.044, 0.087, 3.373], [8.677, 7.313, 7.844], [0.998, 2.536, 1.644], [2.287, 0.638, 9.968]], "O": [[4.899, 8.882, 10.512], [10.0, 4.104, 7.973], [10.55, 1.774, 1.422], [6.476, 9.712, 8.628], [10.412, 4.854, 10.437], [0.596, 0.365, 4.619], [9.034, 8.6, 7.495], [1.392, 2.085, 6.868], [4.056, 2.258, 7.009], [8.022, 6.192, 2.707], [8.873, 0.231, 5.073], [3.396, 0.018, 10.551], [2.99, 5.166, 3.332], [5.53, 7.215, 6.192], [5.873, 5.614, 0.026], [7.984, 4.665, 9.597], [7.437, 9.021, 0.375], [0.129, 10.258, 2.417], [1.62, 6.083, 0.518], [5.772, 3.321, 5.694], [10.185, 6.184, 1.725], [8.441, 2.498, 7.098], [7.652, 7.56, 5.108], [1.677, 6.213, 8.773], [5.413, 10.224, 6.496], [6.979, 1.643, 4.789], [6.573, 1.182, 7.431], [0.555, 5.605, 4.205], [1.877, 3.458, 5.014], [4.172, 1.964, 2.156], [10.512, 8.419, 0.495], [5.732, 4.011, 8.456], [7.519, 6.797, 7.354], [2.878, 10.527, 6.977], [1.042, 0.118, 10.039], [4.22, 6.287, 1.6], [8.897, 2.057, 3.503], [4.725, 10.09, 2.577], [2.63, 1.613, 9.049], [5.81, 8.114, 3.153], [7.532, 3.895, 4.121], [10.291, 3.164, 5.837], [10.535, 10.17, 6.615], [2.144, 2.281, 0.943], [7.812, 1.82, 9.343], [3.398, 7.768, 6.954], [2.575, 8.472, 10.196], [6.344, 2.999, 0.116], [3.647, 4.074, 1.308], [1.001, 3.542, 2.578], [0.859, 7.166, 5.97], [3.701, 6.024, 9.931], [8.92, 0.076, 1.072], [4.267, 1.102, 4.597], [0.333, 7.932, 3.77], [9.485, 6.592, 8.665], [0.672, 8.655, 8.23], [8.597, 8.746, 2.429], [2.282, 0.36, 2.977], [3.977, 5.438, 6.721], [9.107, 4.122, 2.338], [6.201, 0.647, 0.04], [3.94, 8.912, 4.474]], "Si": [[3.872, 0.686, 3.115], [1.594, 4.468, 3.771], [9.456, 5.05, 9.164], [6.229, 9.749, 10.261], [6.435, 4.362, 9.847], [2.716, 1.385, 7.465]]}}, "run_times": ["melt and quench on the learned potential PET-MAD-S 1.6 (with VASP's single points, to correct its pressure), 6 runs (98 to 103 atoms): 5,792 to 7,623 s each on 4 vCPUs (AMD EPYC).", "r²SCAN+rVV10 relaxation in VASP, 6 runs (98 to 103 atoms): 143 to 897 s each on 16 vCPUs (AMD EPYC, Intel Xeon).", "r²SCAN response to a field in VASP, 4 runs (98 to 103 atoms): 638 to 2,216 s each on 16 vCPUs (AMD EPYC, Intel Xeon).", "r²SCAN+rVV10 force constants in VASP, 4 runs (98 to 103 atoms): 588 to 856 s each on 16 vCPUs (AMD EPYC).", "r²SCAN+rVV10 elastic constants in VASP, 5 runs (98 to 103 atoms): 540 to 986 s each on 16 vCPUs (AMD EPYC, Intel Xeon).", "HSE06 levels in VASP, 4 runs (98 to 103 atoms): 95 to 219 s each on 16 vCPUs (AMD EPYC).", "r²SCAN optical spectrum in VASP, 4 runs (98 to 103 atoms): 256 to 648 s each on 16 vCPUs (AMD EPYC, Intel Xeon).", "r²SCAN+rVV10 elastic constants in VASP, with no result: 823 s on 16 vCPUs (Intel Xeon)."]}